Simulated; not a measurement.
{"formula": "Hf3O3N2", "space_group": "Cm", "property": "point defect", "of": {"defect": "interstitial H"}, "method": {"name": "DD-RSH-CAM supercell at one k-point, with the atoms held where r²SCAN left them after a search in PBEsol, and corrected for its size", "program": "VASP 6.6.1, with our DFT code for the band gap and the permittivities, and pydefect 0.10.1 for the correction", "known_error": "Hydrogen's levels were 0.13 eV from measured ones on average in eight semiconductors, though in wide gaps it came out deep where a shallow state is also seen."}, "notes": ["Charges from +1 to −3 were calculated, in a supercell of 80 atoms whose images lie 10.5 Å apart. There, at one mean-value k-point, away from Γ, VASP relaxed 19 defect structures with PBEsol, and then, with r²SCAN, the best at each charge that the defect held. A relaxation stops, often at its first step in the second functional, once it is predicted to gain under 4 meV more in the first or 8 meV in the second, and that gain is counted. One that runs out of steps may have up to 50 meV left. The size correction (after Kumagai and Oba) uses a static permittivity of 12 to 22 by axis.", "The study in r²SCAN has these doubts. A charge more negative than −1 would be unusual for this defect, and isn't counted. Its last electrons may be trapped on the host's atoms beside it. Whether a charge more negative than −1 is stable isn't known, since that turns on an energy that this method can't give. The hybrid ran only on its structures, so a level beside a charge of −2 isn't settled here either.", "Only its likeliest places were calculated, so a lower one may have been missed. Only the nearest neighbours are listed, so longer bonds may be left out.", "The remaining notes are on the crystal's structure and ground state.", "The gap in r²SCAN is typically 20 to 30% too narrow, by our tests."], "caution": "Some of these results are doubtful; see the notes after them.", "structure": {"cell": {"a": 10.465, "b": 4.037, "c": 10.541, "beta": 90.37}, "sites": [["Hf", "2a", 0, 0, 0], ["Hf", "2a", 0.0023, 0, 0.378], ["Hf", "2a", 0.0527, 0, 0.6809], ["Hf", "2a", 0.6686, 0, 0.1891], ["Hf", "2a", 0.7135, 0, 0.5004], ["Hf", "2a", 0.7164, 0, 0.8716], ["O", "2a", 0.1076, 0, 0.1846], ["O", "2a", 0.1689, 0, 0.866], ["O", "2a", 0.8147, 0, 0.3211], ["O", "2a", 0.8191, 0, 0.0563], ["O", "2a", 0.9043, 0, 0.5531], ["O", "2a", 0.9083, 0, 0.8248], ["N", "2a", 0.1591, 0, 0.5114], ["N", "2a", 0.5565, 0, 0.3553], ["N", "2a", 0.5621, 0, 0.0102], ["N", "2a", 0.6225, 0, 0.6931]], "relaxed_in": "r²SCAN", "starting_structure": "a calculated one from the Alexandria database"}, "values": {"host_band_gap_eV": 5.23, "stable_charges": [1, -1], "further_charges_may_be_stable": true, "transition_levels": [{"charges": "+1/-1", "above_valence_band_eV": 3.48, "below_conduction_band_eV": 1.75}]}, "ground_state": {"method": "r²SCAN", "program": "our DFT code", "energy_above_hull_meV_per_atom": 20, "magnetic_order": "none"}, "notes_on_the_results": {"notes": ["VASP then ran DD-RSH-CAM on six of the defect's structures and on the perfect cell, with the atoms held. Those are the states that were stable in r²SCAN or might become so, and the hybrid hasn't tested any other charge. The valence-band top is the perfect cell's highest level, moved by r²SCAN's step from its k-point to the true top, and the gap of 5.2 eV is DD-RSH-CAM's by our DFT code. These values leave out spin–orbit coupling, which narrows the ground state's gap by 0.03 eV. DD-RSH-CAM's share of exact exchange falls from 100% at short range to 20% at long range, which is the inverse of the crystal's electronic permittivity, and is half way between at 0.3 Å. Where a band edge is made of d levels whose shell isn't full, DD-RSH-CAM's gap can be far too wide: by 1 to 3 eV in the monoxides from MnO to NiO (Liu et al., 2020, J. Phys.: Condens. Matter 32, 015502). In our tests it is 0.7 eV too wide in TiO₂, whose shell is empty, and in LiCoO₂, whose cobalt has no moment, it is 6.5 eV where HSE06 gives 4.2.", "As the Fermi level rises through the gap, the defect's charge seems to go from +1 to −1, then −2, then −3. (+1/−1) lies 3.48 eV above the valence-band top and 1.75 eV below the conduction-band bottom. It takes more than one electron at once (negative U), and there the charge 0 lies 1.48 eV higher. (−1/−2) isn't settled, and came out 4.85 eV above the valence-band top and 0.37 eV below the conduction-band bottom. (−2/−3) isn't settled, and came out 5.00 eV above the valence-band top and 0.22 eV below the conduction-band bottom.", "Counting from the valence-band top, the study from r²SCAN's energies, in HSE06's gap of 4.4 eV, has (+1/−1) at 2.82 eV; (−1/−2) at 4.24 eV; (−2/−3) at 4.38 eV. That puts (+1/−1) 1.61 eV, (−1/−2) 0.19 eV and (−2/−3) 0.05 eV below HSE06's conduction-band bottom. Not all of that study's levels are settled.", "At a charge of +1, it has 1 N at 1.04 Å. At a charge of −1, it has 2 Hf at 1.96 to 2.05 Å and 3 O at 2.22 to 2.29 Å. At a charge of −2, with one unpaired electron and 57% of the atoms' spin on two Hf, it has 2 Hf at 1.89 to 1.98 Å and 1 O at 2.25 Å. At a charge of −3, it has 2 Hf at 1.86 to 1.93 Å, and one O atom has moved 0.7 Å away from it.", "That near the conduction-band bottom, and at so high a charge, (−2/−3) may not lie in the gap at all, given the error of the correction for the cell's size.", "The remaining notes are on the crystal's structure and ground state.", "The crystal lies 20 meV per atom above another structure of this formula, one from our own calculations in space group Cmc2_1."]}, "run_times": {"this_property": ["Our DFT code, r²SCAN DFPT permittivity and Born charges with their ground state (16 atoms, 48 k-points, further k-points of its own for the field's response): 32 s on 16 vCPUs (AMD EPYC).", "Our DFT code, RPA@r²SCAN dielectric matrix at one q-point with its ground state (16 atoms, 3 k-points, 929 empty bands, 150 eV screening cutoff): 31 s on 16 vCPUs (AMD EPYC).", "Our DFT code, DD-RSH-CAM single point (16 atoms, 24 k-points): 82 s on 16 vCPUs (AMD EPYC).", "Our DFT code, DD-RSH-CAM's screened stand-in single point with band energies (16 atoms, 24 k-points, bands at 3 k-points): 1.7 min on 16 vCPUs (AMD EPYC).", "Our DFT code, r²SCAN single point (16 atoms, 48 k-points): 20 s on 4 vCPUs (AMD EPYC).", "Our DFT code, HSE06 single point with band energies (16 atoms, 24 k-points, bands at 3 k-points): 87 s on 16 vCPUs (AMD EPYC).", "Our DFT code, r²SCAN single point with band energies (16 atoms, 98 k-points, bands at 4 k-points): 25 s on 4 vCPUs (AMD EPYC).", "Our DFT code, r²SCAN DFPT Γ-point phonons, permittivity and Born charges with their ground state (16 atoms, 48 k-points, further k-points of its own for the field's response): 89 s on 16 vCPUs (AMD EPYC).", "pydefect, finite-size charge corrections, 28 runs: 2 to 3 s each on 4 vCPUs, summing to 64 s.", "Its runs, timed or not, include those on the perfect crystal, and the semilocal search for the defect's structures."]}}